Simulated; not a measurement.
{"formula": "LiGeF5", "space_group": "C2/c", "property": "spin–orbit splittings at the band edges", "method": {"name": "r²SCAN with spin–orbit coupling", "program": "dft", "known_error": "In our tests on 11 semiconductors with no atom heavier than tellurium, r²SCAN's split-off energies were typically 5% under the measured ones (in Carrier and Wei, arXiv:cond-mat/0403409), while its gaps are usually too narrow, and its spin splittings have had only one test against measurement (Sakano et al., arXiv:1205.3005)."}, "notes": ["The bands, and so the gap, were made self-consistent with spin–orbit coupling, with no atom moved.", "The crystal has an inversion, which with time reversal keeps every level twofold, so no band's spins are split.", "The remaining notes are on the crystal's structure and ground state.", "The gap of a halide in r²SCAN is typically 25 to 35% too narrow, by our tests."], "structure": {"cell": {"a": 7.8, "b": 6.81, "c": 7.316, "beta": 118.37}, "sites": [["Li", "4e", 0, 0.4245, 0.25], ["Ge", "4a", 0, 0, 0], ["F", "4e", 0, 0.9291, 0.25], ["F", "8f", 0.0358, 0.2499, 0.463], ["F", "8f", 0.2543, 0.0376, 0.1377]], "relaxed_in": "r²SCAN", "starting_structure": "a calculated one from the Alexandria database"}, "values": {"r²SCAN_gap_without_the_coupling_eV": 6.55, "r²SCAN_gap_with_the_coupling_eV": 6.55, "valence_top_at": "Γ", "conduction_bottom_at": "Γ", "valence_spin_splitting_meV": 0, "valence_spin_splitting_coefficient_α_eV_Å": 0, "conduction_spin_splitting_meV": 0, "conduction_spin_splitting_coefficient_α_eV_Å": 0}, "ground_state": {"method": "r²SCAN", "program": "dft", "energy_above_hull_meV_per_atom": 0, "magnetic_order": "none"}, "notes_on_the_results": {"notes": ["Without the coupling, neither edge is a threefold level that lies clear of the other bands, so no split-off energy is given."]}, "run_times": {"this_property": ["r²SCAN+SOC single point with band energies (14 atoms, 60 k-points, with a search for the band edges over many further k-points): 10 s on 16 vCPUs (AMD EPYC)."]}}